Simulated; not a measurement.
{"formula": "TlAg2(CO3)2", "space_group": "P-1", "property": "band gap", "method": {"name": "HSE06, without phonons or spin–orbit coupling, but for the values that name the coupling", "program": "dft", "known_error": "We have no test on such magnets, and in our tests on 44 magnetic insulators of 3d metals HSE06 missed the measured gap by 0.7 eV on average."}, "notes": ["Whether the gap is direct is judged in the zone of the magnetic cell, which is twice as large as the crystal's primitive cell and folds its bands.", "That is with the moments along c, and is only an estimate, since a magnet's band edges may be other states in the two methods.", "The remaining notes are on the crystal's structure and ground state.", "r²SCAN can choose the wrong magnetic order, or give one to a crystal that really has none."], "caution": "The crystal's structure or ground state is in some doubt; see the notes after the results.", "values": {"band_gap_eV": 0.9, "gap_type": "indirect", "least_direct_gap_eV": 0.96, "band_gap_with_spin_orbit_eV": 0.9, "sizes_of_the_largest_moments_within_atomic_spheres_μB": {"Ag": 0.18, "O": 0.12}}, "structure": {"cell": {"a": 5.645, "b": 5.81, "c": 6.16, "alpha": 118.91, "beta": 101.68, "gamma": 100.48}, "sites": [["Tl", "1a", 0, 0, 0], ["Ag", "2i", 0.287, 0.6655, 0.411], ["C", "2i", 0.2624, 0.2795, 0.7012], ["O", "2i", 0.0618, 0.2988, 0.763], ["O", "2i", 0.3228, 0.3658, 0.5535], ["O", "2i", 0.4106, 0.1741, 0.7799]], "relaxed_in": "r²SCAN", "starting_structure": "a calculated one from the Alexandria database"}, "ground_state": {"method": "r²SCAN", "program": "dft", "energy_above_hull_meV_per_atom": 72, "band_gap_eV": 0.33, "band_gap_with_spin_orbit_eV": 0.33, "magnetic_order": "antiferromagnetic", "kind_of_order_is_decided_in_this_method": false}, "notes_on_the_results": {"notes": ["Spin–orbit coupling doesn't change the gap in r²SCAN on this structure, and so is taken not to change HSE06's.", "The coupling changes the ground state's gap by at most a third, and on average narrows its direct gaps by under a third of the least one, so the bands are taken not to be inverted by it.", "The remaining notes are on the crystal's structure and ground state.", "Started from a learned potential's guess instead, DFT relaxes the crystal into another form, with space group P-1 and 14.45 Å³ per atom, which is 31 meV per atom lower, and which the energy above the hull doesn't count."]}, "run_times": {"this_property": ["HSE06 single point with band energies (22 atoms, 24 k-points, bands at 8 k-points, spin-polarised): 51 s on 16 vCPUs (Intel Xeon).", "PBEsol+U single point (22 atoms, 12 k-points, spin-polarised): 10 s on 4 vCPUs (Intel Xeon).", "HSE06 single point (22 atoms, 24 k-points, spin-polarised): 55 s on 16 vCPUs (Intel Xeon).", "Together these used 29 vCPU-minutes."]}}